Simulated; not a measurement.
{"formula": "ZnFeF5·2H2O", "space_group": "Imma", "property": "magnetic ground state among collinear orders", "method": {"name": "r²SCAN+U (U = 2.5 eV on Fe)", "program": "dft", "known_error": "On oxides and halides with a U in our tests, it told rightly whether a magnet has a net moment or is an antiferromagnet in 158 of 184, missed measured ordered moments by 0.3 μB on average, and gave an order to 10 of 11 that really have none. Its competing phases and elements may have used any of our builds. Put on one zero, their energies agreed within 0.13 meV per atom in nine of ten, but about one magnetic run in fifty ended in another state."}, "notes": ["The moments are spins alone, and a site's is that within a sphere whose radius is about 0.4 of its atom's shortest bond.", "A label such as F2 counts that element's sites, in the structure's order.", "A measured crystal that otherwise matches it is reported with a distortion to a lower symmetry, which the calculated one lacks.", "In our tests on five chlorides and bromides, the gap in r²SCAN with a U was up to 1.5 eV too narrow. We have tested no fluoride, whose gap may be several eV too narrow."], "caution": "Some of these results are doubtful; see the notes after them.", "structure": {"cell": {"a": 7.489, "b": 10.812, "c": 6.449}, "sites": [["Zn", "4a", 0, 0, 0], ["Fe", "4c", 0.25, 0.25, 0.25], ["O", "8h", 0, 0.0565, 0.7012], ["H", "16j", 0.1044, 0.0837, 0.6239], ["F", "4e", 0, 0.25, 0.3335], ["F", "16j", 0.2058, 0.1233, 0.045]], "relaxed_in": "r²SCAN+U (U = 2.5 eV on Fe)", "starting_structure": "a calculated one from the Alexandria database"}, "values": {"magnetic_order": "antiferromagnetic", "kind_of_order_is_decided_in_this_method": true, "net_moment_μB_per_formula_unit": 0.0, "site_moments_μB": {"Fe": [4.09, -4.09], "F2": [0.09, -0.09]}, "list_of_orders": [{"order": "the ground state's order (spins opposed in all of the Fe–Fe pairs at 3.74 Å, all at 6.30 Å and none at 6.45 Å)", "energy_meV_per_magnetic_atom": -41}, {"order": "spins opposed in all of the Fe–Fe pairs at 3.74 Å, half at 6.30 Å and all at 6.45 Å", "energy_meV_per_magnetic_atom": -41}, {"order": "spins opposed in all of the Fe–Fe pairs at 3.74 Å, none at 6.30 Å and none at 6.45 Å", "energy_meV_per_magnetic_atom": -40}, {"order": "spins opposed in half of the Fe–Fe pairs at 3.74 Å, half at 6.30 Å and all at 6.45 Å", "energy_meV_per_magnetic_atom": -21}, {"order": "parallel spins", "energy_meV_per_magnetic_atom": 0}]}, "ground_state": {"method": "r²SCAN+U", "program": "dft", "energy_above_hull_meV_per_atom": 0}, "notes_on_the_results": {"notes": ["By their coarse meshes of k-points, the list's energies can be several meV off.", "Spins are opposed in all of the Fe–Fe pairs at 3.74 Å. The spins form alternating (110) layers, 3.1 Å apart. The pairs that F bridges at over 140° are Fe–F–Fe at 3.74 Å (148°), all opposed.", "This is the lowest state found from ten collinear starts. The list's distances and energies, per Fe, are from rougher runs with fewer k-points, on the structure relaxed from parallel spins. With the two compared states relaxed and with the full k-points, this state lies 43 meV per Fe below parallel spins. The list leaves out further states, from −21 up."]}}